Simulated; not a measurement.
{"material": "amorphous Si₆₄N₃₆ at 2.281 g/cm³", "nominal_atomic_percent": {"N": 36.0, "Si": 64.0}, "how_its_cells_were_made": "Learned potentials (NEPs) cooled 6 melts of about 100 atoms (starting temperature 2800 to 3300 K) at 4.9 to 23 K/ps, at the stated density. Of several coolings of each, the amorphous one of lowest energy was annealed by the learned potential PET-MAD. The amorphous ones were 6 from NEP89. VASP, in r²SCAN+rVV10 without spin, then relaxed each glass's atoms at 0 K. Springs hindered gas molecules from forming while it was hot. The density is an input. So fast a quench leaves far more dangling bonds than a real film has, and the composition may really crystallise or unmix.", "cells": 5, "density": {"method": "It's an input.", "g_per_cm3": 2.28}, "pressure": {"method": "The static pressure at that density, in r²SCAN+rVV10 by our DFT code.", "known_error": "It was within 1.5 GPa of VASP's in 19 films. It depends on the quench, and isn't a prediction of a deposited film's stress.", "gpa": -5.0}, "thermal_conductivity": {"method": "Calculated by the harmonic theory of Allen and Feldman, in r²SCAN+rVV10 without spin, by our plane-wave PAW DFT code. That relaxed each cell's atoms again at its volume, to 0.003 eV/Å, and found its force constants by perturbation theory, at 500 eV and the k-point (¼, ¼, ¼). They were interpolated to 4×4×4 wavevectors, with the long-ranged forces of the Born charges. Those forces are left out in cells 1, 2, 3 and 4, where the filled and empty levels at that k-point, which may be a defect's, lie within 0.5 eV, and the levels there are smeared by 0.05 eV. A mode's diffusivity sums its couplings to the others by the heat flux, and we gave that sum's delta function a Gaussian's standard deviation of 1.3 to 1.4 meV, which is four spacings of the lower half of the modes. The modes have Bose–Einstein statistics, and the structure is frozen at every temperature. Anharmonicity, the long free paths of sound waves, any electrons' heat and a film's interfaces are left out.", "known_error": "It failed its check, and can read far too low. For 17 films of silicon nitride, silicon and carbon at room temperature, it gave a median 0.7 of the measured value, and 0.4 to 1.0 for eight in ten. It told them apart no better than one constant does. Hydrogenated silicon came out at a third of the measured value, and a bulk diamond-like carbon at under a tenth. Three carbon films read 0.8 to 1.5 at room temperature, and 0.4 to 0.9 at 100 K.", "numerical_tests": "In tests on ten networks' cells, more k-points moved the value at 300 K by 1% or less, and the Born charges' forces by up to 3%. Twice the atoms raised silicon's by 11%. VASP's force constants, with our own sum, agreed within about 1% in one cell.", "cautions": ["Some of these results are doubtful; see the notes after them."], "at_300_k_w_per_m_k": 0.776, "its_standard_error_over_the_cells": 0.01, "by_cell_at_300_k_w_per_m_k": {"1": 0.767, "2": 0.793, "3": 0.769, "4": 0.738, "5": 0.812}, "thermal_diffusivity_at_300_k_mm2_per_s": 0.47, "by_temperature_w_per_m_k": {"100 K": 0.381, "150 K": 0.548, "200 K": 0.656, "250 K": 0.727, "300 K": 0.776, "400 K": 0.834, "500 K": 0.866, "600 K": 0.885}, "notes_on_the_results": {"cautions": ["In every cell, halving or doubling the Gaussian changes the value at 100 K by 10 to 17%.", "Cell 4: Its response to a field was very uneven, or off by over 10% by the program's estimate, so it was run again without the field."]}}, "minimum_thermal_conductivity": {"method": "Cahill and Pohl's formula, for comparison, with the speeds of sound from Voigt's averages of VASP's r²SCAN+rVV10 elastic constants. For those a learned potential proposed how the ions follow a strain.", "known_error": "For 17 films, the value at 300 K was a median 0.75 of the measured one, and 0.55 to 1.5 for eight in ten. It told them apart no better than one constant does.", "longitudinal_and_transverse_speeds_km_per_s": [8.06, 4.89], "at_300_k_w_per_m_k": 1.2, "at_high_temperature_w_per_m_k": 1.5}, "thermodynamics": {"method": "Our harmonic sums over the same r²SCAN+rVV10 modes of our DFT code, at constant volume.", "known_error": "They weren't checked against measurements. They leave out anharmonicity, expansion, the glass transition and the configurational entropy.", "heat_capacity_j_per_g_k": {"100 K": 0.228, "150 K": 0.394, "200 K": 0.53, "250 K": 0.639, "300 K": 0.724, "400 K": 0.84, "500 K": 0.912, "600 K": 0.957}, "vibrational_entropy_at_300_k_j_per_k_and_mole_of_atoms": 14.4, "zero_point_energy_mev_per_atom": 86.7}, "vibrations": {"method": "Our sums over the same harmonic r²SCAN+rVV10 modes and Allen–Feldman diffusivities of our DFT code, with the cells pooled. A participation ratio is 1 where all atoms share a mode's energy equally.", "known_error": "They weren't checked against measurements. In four cells of various glasses, VASP's wavenumbers agreed within about 5 cm⁻¹ (root mean square). So small a cell describes the lowest band poorly, and overstates a localised mode's participation ratio.", "columns": ["per cent of the modes", "their mean diffusivity in mm²/s", "per cent of the conductivity at 300 K", "their mean participation ratio at Γ", "per cent of the infrared intensity at Γ, by the Born charges of cell 5"], "by_wavenumber_per_cm": {"0 to 100": [2.2, 2.024, 13.9, 0.19, 0.0], "100 to 200": [13.7, 0.682, 28.5, 0.37, 0.5], "200 to 300": [15.0, 0.582, 24.7, 0.47, 1.2], "300 to 400": [17.0, 0.434, 18.7, 0.47, 2.9], "400 to 500": [15.1, 0.254, 8.5, 0.35, 4.4], "500 to 600": [8.2, 0.175, 2.6, 0.28, 3.6], "600 to 700": [5.9, 0.119, 1.1, 0.21, 6.3], "700 to 800": [7.0, 0.067, 0.5, 0.12, 23.8], "800 to 900": [8.9, 0.103, 0.9, 0.16, 35.9], "900 to 1000": [5.5, 0.093, 0.4, 0.14, 18.3], "1000 to 1100": [1.5, 0.04, 0.0, 0.06, 3.0], "1200 to 1300": [0.1, 0.0, 0.0, 0.02, 0.0]}}, "notes_on_the_results": {"remarks": ["At this density 1 of the 6 melts ended with a large hole, or with no network that runs through the cell in all three directions, and is left out.", "The cells that count have small voids, as 4% of their volume lies over 2.5 Å from any atom."]}, "run_times": ["r²SCAN+rVV10 relaxation, perturbation theory and Allen–Feldman sums in our DFT code, 4 runs (100 atoms): 618 to 728 s each on 16 vCPUs (AMD EPYC).", "r²SCAN+rVV10 relaxation, perturbation theory with a field and Allen–Feldman sums in our DFT code, 2 runs (100 atoms): 839 to 916 s each on 16 vCPUs (AMD EPYC)."]}